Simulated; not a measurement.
{"material": "amorphous SiO₂/largely crystalline HfO₂ with an oxide layer of 75% Mg and 25% Ga", "family": "dipole layers between amorphous silica and largely crystalline hafnia", "design": {"dopant": "Ga", "codopant": "Mg", "share": 75}, "added_cations_1e14_per_cm2": {"Ga": 1.81, "Mg": 5.44}, "method": "Learned potentials made this structure. NEP89 quenched the two films, and PET-MAD relaxed them, and then, with every mass set to 25 u, melted the middle of the stack at 5000 K, held it at 3200 K for 4.5 ps, cooled it to 1400 K in 9 ps and then to 100 K, and relaxed it. r²SCAN at 500 eV (PAW, Γ point, dipole correction) then relaxed it for up to 12 steps, towards 0.12 eV/Å. Atoms tagged 0 stayed where the potentials put them, and those tagged 2 moved as one body. The undoped stacks' and crystalline oxides' values were calculated beforehand in the DFT code, with the same PAW files. A threshold shift is the vacuum step of a blank, which is the same stack with a layer of HfO₂, less this stack's.", "check_against_measurements": "This method missed its check: for six elements, differences between mean shifts were 0.32 V off, where 0.25 was allowed and predicting no change gives 0.44. That supports a large change's direction, and not its size. The other quantities are unchecked. No measured shift was compared for Ga.", "limits": "There is no silicon channel, gate metal or fixed charge, and the layer was put at the interface by hand. The potentials have no explicit long-range electrostatics. PET-MAD's energies favour large dipoles more than r²SCAN's do, so it probably exaggerates differences between layers. The slab's free faces can set its gap. The melt's height is fixed by an assumed volume for each oxide, which the added thickness mostly repeats.", "note": "This is one small glass. Its step scatters from glass to glass by 0.6 to 1.2 V, depending on the layer, so only the mean of many is a prediction. A state's shares are as the DFT code divides it among the atoms, and another division would give other shares.", "zero_of_the_shifts": "The blank only adds HfO₂ to HfO₂, which should shift nothing, yet its vacuum step lies 0.26 ± 0.05 V from that of the stack with no layer, for an unknown cause. So the zero of these shifts is unsure by about that much, and those from the blank were mostly more negative than the measured ones. This layer's mean shift is negative from the blank and positive from the stack with no layer, so the calculation doesn't show which way it moves a threshold.", "threshold_shift_of_all_cells_V": {"mean": -0.257, "standard_error": 0.077, "cells": 128, "mean_from_the_stack_with_no_layer": 0.007}, "r2SCAN": {"vacuum_step_hafnia_less_silica_eV": -1.711, "slab_gap_eV": 3.744, "highest_filled_state_shares": {"O": 0.94, "Si": 0.04, "Hf": 0.0, "Mg": 0.01, "Ga": 0.0}, "lowest_empty_state_shares": {"O": 0.39, "Si": 0.0, "Hf": 0.61, "Mg": 0.0, "Ga": 0.0}, "threshold_shift_V": 0.085, "largest_force_left_eV_per_angstrom": 0.081, "dopants": {"Ga": {"effective_coordination_number": 4.14, "oxygen_bond_angstrom": 1.868, "share_of_its_oxygens_on_Si": 0.75, "share_of_its_oxygens_on_Hf": 0.25}, "Mg": {"effective_coordination_number": 4.05, "oxygen_bond_angstrom": 2.035, "share_of_its_oxygens_on_Si": 0.55, "share_of_its_oxygens_on_Hf": 0.55}}, "Si_O_Si_bridges": 41, "oxygens_on_one_Si": 14, "O_O_bonds": 0}, "structure_from_the_learned_potentials": {"cell_angstrom": [10.5, 10.5, 28.0], "elements": "O O O Si O Si Si Si O O O O O O Si O Si Si O O O O O O Si O Si O O Si Si Si O Si O O O Si Si O O O O O O O O Si O O O Si O Si O O O O O O Si O Si O Si O Si O Si O Si O O O O O O O Hf O O O O O O Hf Hf Hf O Hf O Hf O O Hf O O O O O O O O O O Hf O O Hf O O O O Hf O Hf Hf O O O O Hf O Hf O O Hf O O O Hf Hf O O Hf Hf Hf Hf O Hf Hf O O Hf Mg O Ga O O O O O Mg O Mg Mg Mg O Mg O Ga", "tags": "10100011111111100111100011000101010111110011101110101110000000100111000011211211212212221111122212121121122211221111222221211221111121222221222111111111111111111", "positions_angstrom": [[5.748, 7.349, 11.521], [4.009, 0.845, 5.666], [9.456, 2.691, 12.8], [4.506, 9.771, 5.781], [3.148, 3.468, 6.134], [2.521, 4.906, 6.73], [3.179, 4.853, 9.645], [9.134, 2.972, 9.184], [1.388, 2.715, 14.544], [1.669, 7.215, 12.199], [8.406, 4.835, 14.144], [8.663, 10.319, 11.942], [1.899, 5.441, 10.414], [9.587, 8.035, 13.046], [6.297, 1.963, 15.27], [4.399, 2.02, 8.026], [7.486, 9.611, 5.972], [4.235, 2.215, 9.632], [4.934, 1.051, 15.276], [3.873, 0.881, 10.422], [5.206, 10.202, 12.432], [7.993, 0.663, 5.831], [10.472, 0.589, 6.216], [8.596, 8.468, 5.558], [4.633, 10.038, 10.978], [6.85, 5.389, 9.976], [9.773, 7.464, 6.114], [3.448, 8.718, 5.07], [9.188, 4.302, 8.244], [1.353, 1.308, 13.736], [3.411, 1.947, 6.729], [6.698, 3.949, 10.706], [0.634, 7.739, 5.225], [0.243, 2.981, 11.751], [2.069, 1.305, 7.387], [2.354, 0.06, 13.933], [3.364, 8.94, 11.079], [9.572, 9.014, 11.751], [1.851, 5.588, 12.025], [7.999, 3.09, 10.304], [2.666, 6.396, 6.022], [0.243, 10.16, 8.611], [9.36, 8.47, 10.215], [3.028, 3.268, 9.88], [0.618, 4.512, 12.327], [9.349, 5.873, 6.041], [5.7, 9.749, 9.762], [1.85, 8.451, 11.116], [1.355, 8.03, 9.643], [8.902, 1.745, 8.11], [5.53, 2.97, 10.211], [9.834, 4.478, 6.755], [4.393, 5.61, 10.35], [6.829, 4.653, 13.843], [10.448, 2.868, 10.167], [1.863, 9.152, 6.91], [10.144, 7.732, 7.691], [6.03, 9.548, 5.2], [9.42, 3.087, 5.95], [0.948, 4.583, 6.904], [9.185, 1.55, 6.509], [3.348, 5.159, 8.087], [5.715, 6.573, 10.142], [7.209, 9.273, 7.535], [2.166, 7.961, 5.796], [6.151, 6.107, 14.207], [10.466, 8.596, 9.015], [6.557, 4.198, 12.31], [1.078, 0.036, 7.271], [4.611, 9.432, 7.379], [5.838, 8.989, 8.333], [5.655, 7.423, 8.722], [1.304, 1.836, 12.163], [8.298, 8.0, 18.589], [1.723, 4.321, 22.878], [7.466, 1.246, 14.462], [1.132, 7.899, 15.363], [4.162, 0.812, 22.928], [9.946, 1.208, 17.554], [9.002, 2.912, 18.5], [1.758, 2.574, 20.921], [3.252, 4.607, 18.879], [1.722, 0.82, 22.874], [6.975, 7.815, 22.878], [0.534, 0.818, 19.257], [5.6, 4.315, 21.404], [0.352, 4.317, 21.402], [8.268, 6.064, 22.502], [0.676, 4.359, 19.252], [7.144, 2.399, 18.765], [5.908, 6.235, 17.081], [1.944, 6.103, 18.894], [5.853, 7.784, 19.353], [4.165, 4.314, 22.928], [5.599, 0.813, 21.406], [9.413, 0.816, 22.93], [6.054, 9.272, 16.95], [1.76, 9.565, 20.92], [8.24, 0.496, 18.375], [9.416, 4.316, 22.928], [3.062, 9.844, 16.863], [8.675, 5.597, 17.807], [9.731, 2.568, 21.112], [3.078, 0.773, 18.946], [6.454, 2.056, 16.911], [8.266, 9.563, 22.504], [9.736, 9.569, 21.114], [4.483, 2.563, 21.115], [9.867, 7.744, 17.371], [8.445, 7.591, 15.797], [7.01, 6.066, 20.919], [9.734, 6.066, 21.109], [0.645, 6.172, 17.39], [2.333, 2.731, 18.842], [3.862, 2.65, 17.401], [10.139, 4.295, 17.358], [8.265, 2.565, 22.505], [4.485, 9.562, 21.112], [7.011, 9.56, 20.921], [6.974, 4.318, 22.875], [1.724, 7.814, 22.872], [1.809, 9.658, 18.655], [1.761, 6.062, 20.916], [2.922, 7.716, 16.129], [0.726, 9.47, 11.767], [4.485, 6.063, 21.112], [0.349, 0.819, 21.405], [5.762, 0.757, 19.158], [2.873, 7.766, 18.191], [4.491, 8.143, 14.794], [6.926, 9.464, 18.766], [4.469, 0.759, 17.35], [9.416, 7.814, 22.925], [0.137, 9.688, 17.308], [0.352, 7.815, 21.4], [5.603, 7.813, 21.405], [3.016, 6.063, 22.5], [3.015, 2.565, 22.503], [4.165, 7.813, 22.929], [7.045, 6.162, 18.792], [3.016, 9.562, 22.502], [7.008, 2.564, 20.922], [6.972, 0.814, 22.875], [6.375, 7.584, 15.751], [2.159, 4.573, 14.846], [1.016, 2.617, 17.387], [9.862, 3.522, 14.498], [6.194, 4.266, 19.066], [0.555, 7.906, 19.272], [3.208, 5.709, 16.149], [10.423, 0.5, 14.15], [3.018, 5.33, 13.12], [4.663, 6.763, 13.015], [6.097, 3.526, 14.799], [4.501, 4.615, 17.313], [0.764, 9.148, 13.91], [9.493, 6.54, 14.377], [0.189, 4.982, 15.28], [4.259, 10.177, 14.055], [9.371, 2.694, 16.072], [8.802, 0.947, 13.314]]}, "structure_after_r2SCAN": {"cell_angstrom": [10.5, 10.5, 28.0], "elements": "O O O Si O Si Si Si O O O O O O Si O Si Si O O O O O O Si O Si O O Si Si Si O Si O O O Si Si O O O O O O O O Si O O O Si O Si O O O O O O Si O Si O Si O Si O Si O Si O O O O O O O Hf O O O O O O Hf Hf Hf O Hf O Hf O O Hf O O O O O O O O O O Hf O O Hf O O O O Hf O Hf Hf O O O O Hf O Hf O O Hf O O O Hf Hf O O Hf Hf Hf Hf O Hf Hf O O Hf Mg O Ga O O O O O Mg O Mg Mg Mg O Mg O Ga", "tags": "10100011111111100111100011000101010111110011101110101110000000100111000011211211212212221111122212121121122211221111222221211221111121222221222111111111111111111", "positions_angstrom": [[5.91, 7.344, 11.46], [4.009, 0.845, 5.666], [9.56, 2.758, 12.668], [4.506, 9.771, 5.781], [3.148, 3.468, 6.134], [2.521, 4.906, 6.73], [3.233, 4.874, 9.643], [9.166, 2.969, 9.16], [1.541, 2.816, 14.401], [1.681, 7.27, 12.141], [8.546, 4.949, 13.95], [8.777, 10.418, 11.81], [1.95, 5.512, 10.356], [9.682, 8.179, 13.001], [6.426, 2.085, 15.102], [4.399, 2.02, 8.026], [7.486, 9.611, 5.972], [4.25, 2.221, 9.628], [5.041, 1.216, 15.094], [3.88, 0.882, 10.408], [5.333, 10.257, 12.365], [7.993, 0.663, 5.831], [10.472, 0.589, 6.216], [8.596, 8.468, 5.558], [4.692, 10.066, 10.949], [6.873, 5.345, 9.845], [9.773, 7.464, 6.114], [3.448, 8.718, 5.07], [9.188, 4.302, 8.244], [1.474, 1.401, 13.623], [3.411, 1.947, 6.729], [6.744, 3.936, 10.634], [0.634, 7.739, 5.225], [0.348, 3.033, 11.636], [2.069, 1.305, 7.387], [2.457, 0.141, 13.815], [3.462, 8.922, 11.092], [9.665, 9.097, 11.674], [1.913, 5.656, 11.964], [8.053, 3.065, 10.3], [2.666, 6.396, 6.022], [0.243, 10.16, 8.611], [9.443, 8.428, 10.201], [3.07, 3.296, 9.915], [0.704, 4.554, 12.242], [9.349, 5.873, 6.041], [5.739, 9.782, 9.731], [1.926, 8.495, 11.058], [1.455, 8.076, 9.577], [8.902, 1.745, 8.11], [5.572, 2.937, 10.192], [9.834, 4.478, 6.755], [4.444, 5.626, 10.356], [6.962, 4.775, 13.709], [10.527, 2.902, 10.066], [1.863, 9.152, 6.91], [10.144, 7.732, 7.691], [6.03, 9.548, 5.2], [9.42, 3.087, 5.95], [0.948, 4.583, 6.904], [9.185, 1.55, 6.509], [3.348, 5.159, 8.087], [5.787, 6.552, 10.102], [7.209, 9.273, 7.535], [2.166, 7.961, 5.796], [6.289, 6.223, 14.073], [10.523, 8.589, 8.992], [6.618, 4.266, 12.218], [1.078, 0.036, 7.271], [4.611, 9.432, 7.379], [5.838, 8.989, 8.333], [5.655, 7.423, 8.722], [1.407, 1.889, 12.042], [8.49, 8.178, 18.368], [1.923, 4.5, 22.648], [7.57, 1.317, 14.312], [1.248, 8.054, 15.297], [4.362, 0.991, 22.698], [10.123, 1.377, 17.323], [9.183, 3.082, 18.305], [1.958, 2.754, 20.691], [3.445, 4.746, 18.719], [1.922, 1.0, 22.644], [7.174, 7.995, 22.648], [0.738, 1.023, 19.028], [5.799, 4.495, 21.174], [0.551, 4.497, 21.172], [8.467, 6.244, 22.272], [0.86, 4.523, 19.04], [7.334, 2.566, 18.556], [6.084, 6.436, 16.884], [2.144, 6.244, 18.67], [6.04, 7.975, 19.127], [4.364, 4.493, 22.698], [5.799, 0.993, 21.175], [9.612, 0.996, 22.7], [6.247, 9.452, 16.723], [1.96, 9.745, 20.69], [8.43, 0.68, 18.168], [9.615, 4.495, 22.698], [3.239, 9.986, 16.669], [8.85, 5.774, 17.584], [9.93, 2.748, 20.882], [3.264, 0.934, 18.748], [6.596, 2.162, 16.736], [8.466, 9.743, 22.274], [9.936, 9.748, 20.884], [4.682, 2.743, 20.885], [10.076, 7.897, 17.142], [8.604, 7.731, 15.612], [7.209, 6.246, 20.689], [9.934, 6.246, 20.879], [0.821, 6.308, 17.197], [2.498, 2.882, 18.623], [4.026, 2.816, 17.194], [10.295, 4.457, 17.162], [8.464, 2.745, 22.275], [4.684, 9.742, 20.882], [7.21, 9.74, 20.691], [7.174, 4.497, 22.645], [1.924, 7.994, 22.642], [1.985, 9.829, 18.432], [1.96, 6.242, 20.686], [3.079, 7.856, 15.968], [0.819, 9.549, 11.668], [4.684, 6.243, 20.882], [0.548, 0.999, 21.175], [5.949, 0.922, 18.958], [3.063, 7.929, 18.015], [4.616, 8.251, 14.628], [7.129, 9.638, 18.535], [4.641, 0.925, 17.172], [9.616, 7.994, 22.694], [0.303, 9.872, 17.109], [0.551, 7.994, 21.17], [5.802, 7.993, 21.175], [3.215, 6.242, 22.27], [3.214, 2.745, 22.273], [4.364, 7.992, 22.698], [7.235, 6.356, 18.566], [3.215, 9.742, 22.272], [7.208, 2.744, 20.692], [7.171, 0.994, 22.645], [6.548, 7.755, 15.537], [2.317, 4.655, 14.764], [1.192, 2.802, 17.159], [10.01, 3.659, 14.307], [6.374, 4.442, 18.823], [0.745, 8.076, 19.045], [3.352, 5.847, 16.047], [10.532, 0.621, 14.057], [3.108, 5.422, 13.031], [4.755, 6.837, 12.919], [6.262, 3.66, 14.69], [4.712, 4.765, 17.165], [0.851, 9.275, 13.833], [9.611, 6.634, 14.215], [0.338, 5.119, 15.094], [4.359, 10.285, 13.958], [9.503, 2.848, 15.878], [8.92, 1.041, 13.183]]}, "run_times": ["melt and quench of 2 cells with the learned potential PET-MAD, 64 runs (161 atoms): 2,047 to 5,762 s each on 4 vCPUs (AMD EPYC, Intel Xeon).", "r²SCAN relaxation, 128 runs (161 atoms): 95 to 1,109 s each on 16 vCPUs (AMD EPYC, Intel Xeon).", "HSE06 single point, 4 runs (161 atoms): 437 to 727 s each on 16 vCPUs (AMD EPYC, Intel Xeon)."]}